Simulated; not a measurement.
{"property": "core-level binding energies and their shifts (XPS)", "surface": "hydroxylated monoclinic HfO₂(-111), with 2.3 terminal OH and 2.3 bridging OH per nm²", "species": "SnCl4 (tin tetrachloride), adsorbed whole. 2 of its Cl are each bonded to 1 Hf of the surface; its Sn is bonded to 1 O of the surface. Within the slab 1 O–H bond opened and 1 O–H bond formed.", "structure_from": "r²SCAN+rVV10 in our DFT code relaxed it, after a search with a learned potential. It's the lowest structure found in which the adsorbate stays whole, and its reactions, which may lead lower, weren't searched for. In that functional it lies at -2.17 eV from the clean slab and the free adsorbate.", "series": ["Core levels after adsorption of the compounds MCl4 on hydroxylated monoclinic HfO₂(-111), with 2.3 terminal OH and 2.3 bridging OH per nm², changing the central atom M", "Core levels after adsorption of SnCl4 on hydroxylated crystalline oxides, changing the oxide", "Core levels after adsorption of SnCl4 on the metals, nitrides and oxides that meet in selective deposition, changing the surface", "Core levels after adsorption of SnCl4 on monoclinic HfO₂(-111), changing how the surface is ended"], "slab": "The slab was cut from the bulk crystal, with 3 trilayers, of which the lowest is held. Water was split on it, at places that were sought with the learned potential PET-MAD and ranked in r²SCAN+rVV10. Its back has the same ending, which is held too. Here its cell has 12 H, 78 O, 36 Hf, Sn and 4 Cl in all, on 1.31 nm², which makes 0.76 of the added species per nm². A terminal OH can lean over to bridge two Hf at almost no change of energy, so an adsorbate can move it. On the like face of ZrO₂ every OH is bridging.", "definition": "A binding energy is the energy that takes one electron out of that atom's core shell, with the other electrons relaxed and the nuclei held, as in the main line of an X-ray photoelectron spectrum (XPS). It counts from the clean face's vacuum level, with the substrate's own lines held where they are on the clean face, as spectra are aligned in practice. A measured spectrum counts from the sample's Fermi level, and so lies several eV lower, so it's the distances between the lines here, the substrate's included, that compare with one. A shift is this line less the other, so that a positive one is a higher binding energy. Its initial-state part is the change in the depth of the shell's Kohn–Sham level without a hole, and its final-state part is the rest, which is negative where the hole is better screened. Satellites, multiplets and vibrations are left out.", "method": "Plane-wave PAW DFT in VASP 6.6.1, in r²SCAN, HSE06 and PBEsol, all on that one structure, with a cutoff of 450 eV, real-space projectors, Gaussian smearing of 0.05 eV, the Γ point, and the Coulomb kernel cut off across the vacuum. The PAW files are H, O, Hf_sv_GW, Sn_d and Cl_GW. Each energy is the difference of two self-consistent total energies, with and without the hole (ΔSCF). The hole is spherical and has no spin, and the rest of the core is frozen. The runs have no spin. The electron leaves the slab. Our own classical correction turns the thin slab, with a hole in every cell, into a thick solid with one hole. It treats the hole as a charge in a layered dielectric (after Komsa and Pasquarello, Phys. Rev. Lett. 110, 095505, 2013), whose permittivity is the slab's own answer to a field in r²SCAN. With a hole the bands' fillings are held, with few or no empty bands, so VASP's warnings of too few bands and of their order are expected. The energy is minimised until a step gains under 3 meV, or for at most 16 steps (twice, if those still gain over 30), in PBEsol from the ground state's orbitals, and then in each other functional from the last one's. That aims at the state which grows out of the ground state, though where the hole pulls an empty level down, electrons can drift into it. Charges are Bader's, from critic2, and count the hole's own. They're only a rough guide to a shift, since a hole makes its atom's basin swell, and the border between two atoms of one element moves easily. So a species' gain of Bader electrons overstates what the hole draws from the slab, most of all where its atom is bonded to the surface. A bond here is a distance within about 0.4 Å of the sum of two covalent radii.", "scale": "The calculation gives only differences, so each functional is made to match one measured line of each element, which no shift depends on: Sn 3d5/2 at 484.9 eV from the Fermi level in white tin (as given by the X-Ray Data Booklet), with HSE06 made to match r²SCAN on SnMe4 gas instead; Cl 2p3/2 at 207.39 eV in HCl gas (as given by Beach, 1985); Hf 4f7/2 at 14.2 eV from the Fermi level in hafnium (as given by the X-Ray Data Booklet), with HSE06 made to match r²SCAN on HfCl4 gas instead; O 1s at 539.9 eV in H2O gas (as given by Ozaki et al., 2016). ", "known_errors": "Our lab check was on OH, water and small molecules on oxides, half of them on TiO₂. r²SCAN missed 14 measured shifts between two lines of one element in one sample by 0.30 eV on average, or 11% of their mean size (HSE06 by 0.31 eV and PBEsol by 0.29 eV), and by 1.1 at most, and had the right sign in 14 of the 14 of 0.2 eV or more. It missed 4 distances between lines of unlike elements by 0.34 eV on average, or 0.16% (HSE06 by 0.26 eV and PBEsol by 0.53 eV), and by 0.5 at most. That met our own marks. It had no case like this one, with such a species on this sort of substrate, so these values' errors may be larger. A transition metal's own line in a compound is less sure: r²SCAN missed 6 measured shifts of Ti, Cr, Fe and Co between gases by 0.45 eV on average, or 18% (HSE06 by 0.30 eV). The scale of Sn and Hf is set in a metallic crystal, and carries over to other materials less well. On such scales r²SCAN's binding energies of gases were off from measurements by -0.1 to +0.1 eV for Sn, -1.2 to -0.3 eV for Ti, -1.1 to -0.3 eV for Cr, +0.3 to +0.4 eV for Fe and +0.2 to +0.9 eV for Co (at most 0.3%), and no other element was tested. A distance between such a line and another element's has that error too, and shifts between like compounds should be surer. On the molecules by which we chose the PAW files, r²SCAN's shifts differed on average from those of all-electron PySCF, whose whole core relaxes, by 0.03 eV for Sn (1%; 5 molecules; 0.17 eV in the final-state part alone), 0.09 eV for Cl (3%; 7 molecules; 0.03 eV in the final-state part alone), 0.04 eV for Hf (2%; 3 molecules; 0.25 eV in the final-state part alone) and 0.03 eV for O (2%; 8 molecules; 0.05 eV in the final-state part alone). In tests on a few insulators and semiconductors, a line moved by 0.03 eV on average and 0.16 at most with the holes twice as far apart, at the same coverage (21 holes, in PBEsol); by 0.03 eV on average and 0.10 at most with a thicker slab (9 holes, in PBEsol); by 0.01 eV on average and 0.08 at most with a finer k-mesh (15 holes, in PBEsol); by 0.03 eV on average and 0.13 at most with a cutoff of 600 eV and exact projectors (9 holes, in r²SCAN). Between our thin slabs of one compound, the distance of the substrate's own lines from each other varies by up to about 0.4 eV (0.7 in SrTiO₃). No shift of a surface species from a free molecule was checked against measurements, and such a one also has the error of the face's vacuum level. The lines are for this coverage, and include the field of the species in the other cells. In three PBEsol tests outside metals, a quarter of the coverage moved a line by 0.14 to 0.37 eV, or 14 to 27% of the species' change to the vacuum level. A line also depends on its structure: bonds 0.02 Å shorter moved one molecule's Hf 4f by 0.22 eV.", "substrate": {"about": "Its own lines are of a hole on one atom near the clean slab's middle, which is only 5 Å under its outermost atoms, moved by their initial-state shifts to the mean of that element's atoms there.", "binding_energy_eV": {"Hf 4f7/2": {"r²SCAN": 21.33, "HSE06": 21.31, "PBEsol": 20.97}, "O 1s": {"r²SCAN": 535.2, "HSE06": 535.2, "PBEsol": 535.35}}, "standard_deviation_of_those_atoms'_levels_in_r²SCAN_eV": {"Hf": 0.05, "O": 0.21}, "electronic_permittivity_in_the_slab's_middle_in_r²SCAN": 4.5, "change_of_the_vacuum_level_from_the_clean_face's_in_r²SCAN_eV": 0.48}, "lines": [{"line": "Sn 3d5/2", "atom": "Sn1", "which_is": "Sn in SnCl4, bonded to 4 Cl, and to O of the surface", "atoms_like_it_with_itself": 1, "bond_lengths_ang": {"Cl": [2.32, 2.37, 2.4, 2.57], "surface O": [1.99]}, "height_over_the_clean_face's_outermost_heavy_atom_ang": 1.1, "binding_energy_eV": {"r²SCAN": 493.02, "HSE06": 493.14, "PBEsol": 492.69}, "shifts": [{"from": "free SnCl4's Sn bonded to 4 Cl", "eV": {"r²SCAN": -1.98, "HSE06": -1.93, "PBEsol": -2.03}, "initial-state_part_in_r²SCAN_eV": -0.72, "final-state_part_in_r²SCAN_eV": -1.26}], "in_r²SCAN": {"bader_charge_without_and_with_the_hole_e": [2.15, 2.32], "species'_gain_of_bader_electrons_with_the_hole": 0.27, "correction_for_the_hole's_images_already_included_eV": 2.7}}, {"line": "Cl 2p3/2", "atom": "Cl2", "which_is": "Cl in SnCl4, bonded to Sn, and to Hf of the surface", "atoms_like_it_with_itself": 1, "bond_lengths_ang": {"Sn": [2.57], "surface Hf": [2.64]}, "height_over_the_clean_face's_outermost_heavy_atom_ang": 1.0, "binding_energy_eV": {"r²SCAN": 204.03, "HSE06": 204.03, "PBEsol": 204.03}, "shifts": [{"from": "free SnCl4's Cl bonded to Sn", "eV": {"r²SCAN": -2.24, "HSE06": -2.25, "PBEsol": -2.23}, "initial-state_part_in_r²SCAN_eV": -0.89, "final-state_part_in_r²SCAN_eV": -1.35}], "in_r²SCAN": {"bader_charge_without_and_with_the_hole_e": [-0.63, 0.03], "species'_gain_of_bader_electrons_with_the_hole": 0.21, "correction_for_the_hole's_images_already_included_eV": 2.65}}, {"line": "Cl 2p3/2", "atom": "Cl3", "which_is": "Cl in SnCl4, bonded to Sn, and to Hf of the surface", "atoms_like_it_with_itself": 1, "bond_lengths_ang": {"Sn": [2.37], "surface Hf": [2.92]}, "height_over_the_clean_face's_outermost_heavy_atom_ang": 1.0, "binding_energy_eV": {"r²SCAN": 204.69, "HSE06": 204.71, "PBEsol": 204.62}, "shifts": [{"from": "free SnCl4's Cl bonded to Sn", "eV": {"r²SCAN": -1.59, "HSE06": -1.58, "PBEsol": -1.64}, "initial-state_part_in_r²SCAN_eV": -0.23, "final-state_part_in_r²SCAN_eV": -1.36}], "in_r²SCAN": {"bader_charge_without_and_with_the_hole_e": [-0.55, 0.08], "species'_gain_of_bader_electrons_with_the_hole": 0.19, "correction_for_the_hole's_images_already_included_eV": 2.66}}, {"line": "Cl 2p3/2", "atom": "Cl4", "which_is": "Cl in SnCl4, bonded to Sn", "atoms_like_it_with_itself": 2, "bond_lengths_ang": {"Sn": [2.4]}, "height_over_the_clean_face's_outermost_heavy_atom_ang": 1.1, "binding_energy_eV": {"r²SCAN": 203.92, "HSE06": 203.92, "PBEsol": 203.9}, "shifts": [{"from": "free SnCl4's Cl bonded to Sn", "eV": {"r²SCAN": -2.36, "HSE06": -2.37, "PBEsol": -2.36}, "initial-state_part_in_r²SCAN_eV": -1.09, "final-state_part_in_r²SCAN_eV": -1.27}], "in_r²SCAN": {"bader_charge_without_and_with_the_hole_e": [-0.61, 0.05], "species'_gain_of_bader_electrons_with_the_hole": 0.18, "range_of_the_like_atoms'_initial-state_shifts_from_this_one_eV": [0.0, 0.2], "correction_for_the_hole's_images_already_included_eV": 2.7}}, {"line": "Hf 4f7/2", "atom": "Hf5", "which_is": "surface Hf bonded to 6 O, and to Cl of the species", "atoms_like_it_with_itself": 2, "bond_lengths_ang": {"O": [2.01, 2.1, 2.12, 2.13, 2.14, 2.26], "species Cl": [2.92]}, "height_over_the_clean_face's_outermost_heavy_atom_ang": -1.9, "binding_energy_eV": {"r²SCAN": 21.33, "HSE06": 21.32, "PBEsol": 20.96}, "shifts": [{"from": "the substrate's own line", "eV": {"r²SCAN": 0.0, "HSE06": 0.02, "PBEsol": -0.01}, "initial-state_part_in_r²SCAN_eV": -0.03, "final-state_part_in_r²SCAN_eV": 0.03}], "in_r²SCAN": {"bader_charge_without_and_with_the_hole_e": [2.63, 2.76], "range_of_the_like_atoms'_initial-state_shifts_from_this_one_eV": [0.0, 0.22], "correction_for_the_hole's_images_already_included_eV": 2.35}}, {"line": "O 1s", "atom": "O6", "which_is": "surface O bonded to 2 Hf, and to Sn of the species", "atoms_like_it_with_itself": 1, "bond_lengths_ang": {"Hf": [2.17, 2.28], "species Sn": [1.99]}, "hydrogen_bonds": ["accepted from O, 1.72 Å from the H"], "height_over_the_clean_face's_outermost_heavy_atom_ang": -0.6, "binding_energy_eV": {"r²SCAN": 535.9, "HSE06": 535.9, "PBEsol": 536.0}, "shifts": [{"from": "the substrate's own line", "eV": {"r²SCAN": 0.7, "HSE06": 0.7, "PBEsol": 0.65}, "initial-state_part_in_r²SCAN_eV": 0.69, "final-state_part_in_r²SCAN_eV": 0.01}], "in_r²SCAN": {"bader_charge_without_and_with_the_hole_e": [-1.29, -0.8], "correction_for_the_hole's_images_already_included_eV": 2.52}}, {"line": "O 1s", "atom": "O7", "which_is": "surface O bonded to 2 H and Hf", "atoms_like_it_with_itself": 1, "bond_lengths_ang": {"H": [0.97, 0.99], "Hf": [2.26]}, "hydrogen_bonds": ["donated to O, 1.72 Å from the H"], "height_over_the_clean_face's_outermost_heavy_atom_ang": 0.1, "binding_energy_eV": {"r²SCAN": 538.83, "HSE06": 538.85, "PBEsol": 538.68}, "shifts": [{"from": "the substrate's own line", "eV": {"r²SCAN": 3.62, "HSE06": 3.65, "PBEsol": 3.33}, "initial-state_part_in_r²SCAN_eV": 1.82, "final-state_part_in_r²SCAN_eV": 1.8}], "in_r²SCAN": {"bader_charge_without_and_with_the_hole_e": [-1.35, -0.88], "correction_for_the_hole's_images_already_included_eV": 2.52}}], "agreement_of_the_functionals": {"shifts_whose_sign_they_agree_on": 6, "shifts_whose_sign_they_disagree_on": 0, "other_shifts_within_0.1_eV_of_zero_in_one_or_more": 1, "their_mean_span": "0.09 eV, or 5% of the shifts' mean size"}, "clean_face's_top_atoms'_binding_energies_in_r²SCAN_eV": ["O bonded to H and Hf, 0.0 Å deep: 535.96", "Hf bonded to 7 O, 1.9 Å deep: 21.28", "Hf bonded to 7 O, 2.2 Å deep: 21.59", "O bonded to H and 2 Hf, 0.6 Å deep: 536.22", "O bonded to 3 Hf, 1.3 Å deep: 534.75", "O bonded to 3 Hf, 1.2 Å deep: 535.15", "Hf bonded to 6 O, 1.9 Å deep: 21.52", "O bonded to 4 Hf, 2.8 Å deep: 535.51", "O bonded to 3 Hf, 2.0 Å deep: 534.75", "O bonded to 3 Hf, 1.7 Å deep: 535.11", "O bonded to 3 Hf, 3.2 Å deep: 535.19"], "structure": {"about": "In Å, with z along the outward normal. The atoms with lines are numbered, and the rest of the species and the slab's nearest atoms follow.", "cell_ang": [[11.87, 0.0, 0.0], [-4.945, 11.033, 0.0], [0.0, 0.0, 24.0]], "atoms": ["Sn1 0.00 0.00 0.00", "Cl2 -1.91 1.72 -0.10", "Cl3 -1.53 -1.82 -0.04", "Cl4 1.98 -1.36 0.04", "Hf5 -1.83 -2.05 -2.94", "O6 0.47 1.04 -1.63", "O7 1.71 3.34 -0.98", "Cl 0.48 0.89 2.09", "H 2.57 3.15 -0.57", "H 1.22 2.48 -1.06", "O -1.76 -2.25 -4.93", "O -2.22 -0.03 -2.55", "O 0.21 -1.48 -2.79", "O -3.06 -3.63 -2.22", "O -0.71 -3.87 -3.07", "Hf 1.45 0.10 -3.32", "O -3.90 -1.62 -3.70", "Hf 1.95 4.05 -3.10", "Hf -1.35 1.93 -2.67", "O -0.02 3.49 -2.91", "O -0.27 1.04 -4.17", "O 3.94 3.69 -2.36", "H 1.66 -4.01 -0.44", "H -3.82 -0.24 -0.48", "O 3.26 0.14 -2.28", "O 2.39 2.10 -3.73", "O -2.40 3.84 -2.26", "O 0.97 -4.09 -1.11", "O -6.04 -5.17 -2.76", "Hf 1.28 -3.33 -2.96", "Hf -3.54 -1.45 -5.79", "Hf -4.84 -3.56 -3.28"]}, "run_times": ["the ground state of a slab in VASP, in PBEsol and then r²SCAN and then HSE06, with its answer to a field (131 atoms): 4,339 s on 16 vCPUs (AMD EPYC).", "a core hole of a slab in VASP, in PBEsol and then r²SCAN and then HSE06, 7 runs (131 atoms): 1,916 to 3,032 s each on 16 vCPUs (AMD EPYC, Intel Xeon)."]}